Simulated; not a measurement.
{"formula": "Co3Ir", "space_group": "P6_3/mmc", "property": "orbital make-up of the electronic states", "method": {"name": "r²SCAN, with Löwdin's projections of the states", "program": "our DFT code", "known_error": "In our tests on 61 crystals, our DFT code and VASP agreed within 0.05 eV on a centre and 1 point on a share nine times in ten, but another choice of orbitals often changes a share by 10 to 60% of itself, and typically moves a centre by 0.1 eV, or by 0.3 for an early metal's d and 0.7 for a metal's p."}, "notes": ["Our DFT code projects the states on free atoms' orbitals, made orthogonal by Löwdin's method, and our own script averages over energy, so counts and shares are approximate.", "A shell's centre is the mean energy of the middle 80% of its filled states, over all its element's atoms, and its marks are the means around their 10% and 90% points. Its count includes its share of the bonds, so a formally empty shell has one too.", "Energies are from the Fermi level, and states are counted down to −12 eV. A shell may have gaps between its marks, so its centre is a mean and needn't be a level. Weight in a distant band can pull a mark far out, and the centre too.", "Densities of states are of both spins, and are converged to about 5%, except beside narrow peaks and in dips. Those at the Fermi level are averaged over about 0.1 eV, so beside a steep edge they take in its tail.", "The rest of the states lies in shells that aren't named, such as most elements' outer s, or in no orbital, as between the atoms. Most metals' empty p shells aren't projected on, so their neighbours' counts and shares take in part of that weight.", "These states are calculated without spin–orbit coupling, which would split Ir 5d.", "The remaining notes are on the crystal's structure and ground state.", "r²SCAN puts the magnetic metals Cr, Fe and Co too low in energy beside many of their compounds, so one that has been made can seem unstable, most of all where that element is among its competing phases.", "The magnetic orders were compared without spin–orbit coupling, which is strong on Ir, and can change which is lowest.", "r²SCAN can give a metal moments that are too large, or that the real one lacks, and can choose the wrong order."], "structure": {"cell": {"a": 5.144, "c": 4.113}, "sites": [["Co", "6h", 0.8377, 0.6754, 0.25], ["Ir", "2c", "1/3", "2/3", 0.25]], "relaxed_in": "r²SCAN", "starting_structure": "a calculated one from the Open Quantum Materials Database"}, "values": {"filled_shells": {"Co 3d": {"electrons_per_atom": 7.7, "centre_eV": -2.66, "lower_mark_eV": -5.0, "upper_mark_eV": -0.7}, "Ir 5d": {"electrons_per_atom": 8.1, "centre_eV": -3.32, "lower_mark_eV": -5.7, "upper_mark_eV": -0.8}}, "states_at_the_fermi_level_per_eV_per_atom": 0.76, "mean_states_per_eV_per_atom_in_ranges_from_the_fermi_level": {"−1.5 to 0 eV": 1.56, "−0.3 to 0 eV": 0.88, "0 to 0.3 eV": 0.76, "0 to 1.5 eV": 0.92}, "shares_at_the_fermi_level_percent": {"Co 3d": 74, "Ir 5d": 13, "the rest": 12}, "states_at_the_fermi_level_per_eV_per_atom_of_its_element": {"Co 3d": 0.75, "Ir 5d": 0.4}}, "ground_state": {"method": "r²SCAN", "program": "our DFT code", "energy_above_hull_meV_per_atom": 16, "magnetic_order": "ferromagnetic"}, "notes_on_the_results": {"notes": ["Within 1.5 eV of the Fermi level the density of states, per eV and atom and averaged over about 0.1 eV, is highest (1.92) at −1.10 eV. It stays above half of that from −1.98 to −0.23 eV, which reaches beyond those 1.5 eV. Within 1.5 eV of the Fermi level it is lowest (0.62) at +0.50 eV."]}, "run_times": {"this_property": ["Our DFT code, r²SCAN single point with density of states (8 atoms, 576 k-points, 3,600-point k-mesh for the density of states, spin-polarised): 27 s on 16 vCPUs (AMD EPYC)."]}}